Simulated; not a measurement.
{"formula": "SnNb2O6", "space_group": "C2/c", "property": "Seebeck coefficient against doping and temperature", "of": {"carriers": "electrons"}, "method": {"name": "Boltzmann equation at a constant relaxation time, on HSE06's bands with spin–orbit coupling, as our own script fitted them to its levels and r²SCAN's", "program": "The DFT code and BoltzTraP2 26.3.1", "known_error": "In our only tests with gaps over 1 eV in r²SCAN, on three oxides and TiCoSb, whose gaps reach 2.2 eV, it fell short of all 14 measured coefficients, typically by a third. Our checks add no k-points between the lines that a note describes, so a value can occasionally be off by several times what they show, above all where many bands cross near an edge, as in a supercell."}, "notes": ["Each mass is that of one parabolic band with as many electrons and the same conductivity or Seebeck coefficient.", "The values without an axis are for grains of all orientations side by side. In so low a symmetry the axes are the conductivity's principal ones, which are found anew at each doping and temperature.", "While one sign of carrier conducts, the coefficient depends on how the relaxation time changes with energy, and not on its length. The second set of values has scattering in proportion to the density of states, which in doped crystals missed measurements by more, nearly always falling short, and sometimes had the wrong sign.", "Doping only moves the Fermi level in the static crystal's bands, which is crude at 10²¹ per cm³. Phonon drag and polarons are left out, and whether the crystal can be so doped or so heated isn't calculated.", "The remaining notes are on the crystal's structure and ground state.", "The gap in r²SCAN is typically 20 to 30% too narrow, by our tests."], "caution": "Some of these results are doubtful; see the notes after them.", "values": {"net_doping_per_cm3": [1e+18, 1e+19, 1e+20, 1e+21], "seebeck_coefficient_microvolt_per_K": {"300 K": [-685, -487, -292, -116], "600 K": [-761, -562, -364, -171], "900 K": [-800, -602, -404, -208]}, "seebeck_coefficient_with_scattering_by_density_of_states_microvolt_per_K": {"300 K": [-625, -427, -233, -70], "600 K": [-721, -522, -326, -142], "900 K": [-775, -577, -379, -189]}, "seebeck_coefficient_by_axis_microvolt_per_K": {"best conducting": {"300 K": [-705, -507, -311, -132], "600 K": [-771, -572, -374, -177], "900 K": [-799, -600, -402, -202]}, "second": {"300 K": [-669, -471, -275, -98], "600 K": [-750, -551, -354, -164], "900 K": [-803, -605, -407, -216]}, "third": {"300 K": [-671, -473, -277, -102], "600 K": [-752, -554, -356, -165], "900 K": [-799, -601, -403, -209]}}, "conductivity_over_relaxation_time_1e18_per_ohm_m_s": {"300 K": [0.013, 0.13, 1.3, 11], "600 K": [0.0091, 0.091, 0.9, 7.9], "900 K": [0.0071, 0.071, 0.71, 6.5]}, "conductivity_over_relaxation_time_by_axis_1e18_per_ohm_m_s": {"best conducting": {"300 K": [0.018, 0.18, 1.7, 16], "600 K": [0.014, 0.14, 1.4, 13], "900 K": [0.011, 0.11, 1.1, 10]}, "second": {"300 K": [0.015, 0.15, 1.5, 11], "600 K": [0.0093, 0.092, 0.91, 7.6], "900 K": [0.0071, 0.071, 0.7, 6.3]}, "third": {"300 K": [0.007, 0.07, 0.67, 4.9], "600 K": [0.0043, 0.043, 0.43, 3.6], "900 K": [0.0033, 0.033, 0.33, 3.0]}}, "fermi_level_above_the_conduction_band_bottom_eV": {"300 K": [-0.15, -0.09, -0.02, 0.06], "600 K": [-0.35, -0.23, -0.11, 0.02], "900 K": [-0.58, -0.4, -0.22, -0.03]}, "conductivity_mass_in_electron_masses": {"300 K": [2.1, 2.1, 2.2, 2.7], "600 K": [3.1, 3.1, 3.1, 3.6], "900 K": [4.0, 4.0, 4.0, 4.4]}, "seebeck_mass_in_electron_masses": {"300 K": [4.4, 4.4, 4.4, 4.3], "600 K": [4.0, 4.0, 3.9, 3.7], "900 K": [3.6, 3.6, 3.6, 3.4]}, "highest_power_factor_over_relaxation_time_1e10_W_per_m_K2_s": {"300 K": 16, "600 K": 23, "900 K": 28}, "doping_at_that_power_factor_per_cm3": {"300 K": 5e+20, "600 K": 8e+20, "900 K": 1e+21}, "seebeck_coefficient_at_that_power_factor_microvolt_per_K": {"300 K": -167, "600 K": -187, "900 K": -208}, "gap_of_these_bands_eV": 2.49}, "structure": {"cell": {"a": 17.168, "b": 4.892, "c": 5.586, "beta": 91.39}, "sites": [["Sn", "4e", 0, 0.2273, 0.25], ["Nb", "8f", 0.1699, 0.2407, 0.6749], ["O", "8f", 0.0729, 0.0804, 0.5929], ["O", "8f", 0.1435, 0.4602, 0.9269], ["O", "8f", 0.2191, 0.0609, 0.3508]], "relaxed_in": "r²SCAN", "starting_structure": "a measured one from the Crystallography Open Database"}, "ground_state": {"method": "r²SCAN", "program": "dft", "energy_above_hull_meV_per_atom": 0, "magnetic_order": "none"}, "notes_on_the_results": {"notes": ["The bands are r²SCAN's, corrected by a fit to HSE06's own levels at 36 k-points. Near the edges the fit misses a point that is left out of it by about 2 meV, on average.", "The bands have a gap of 2.49 eV, against a gap of 1.93 eV in r²SCAN with spin–orbit coupling.", "Within 0.3 eV of their bottom, the conduction bands have minima at a point near k = (1.01, 0.27, −0.17) (4 valleys), at a point near k = (0.99, 0.13, 0) (2 valleys, 0.20 eV higher), at a point near k = (0.11, 0.39, −0.03) (2 valleys, 0.21 eV higher), at the zone-boundary point k = (1, 0, 0) (one valley, 0.28 eV higher) and further off at other points. Here k is in the reciprocal axes of the conventional cell. Valleys with a barrier of under 15 meV between them count as one. Where two bands cross, the interpolation can make the crossing look like a valley.", "The sums count the calculated bands' states within 1.2 eV of the band edges, with BoltzTraP2's limit on the Fermi function's argument (fd._FD_XMAX) set to 60. For the second set, our script finds the mean squared velocity at each energy in bins of 0.005 meV, on up to eight randomly shifted k-meshes.", "BoltzTraP2 interpolated the bands from 1,317 k-points that symmetry leaves distinct, and misses further points near the edges by about 1 meV. The crystal's lattice planes lie up to 8.6 Å apart, so each k-point near a band edge was put on a line of 16 across the zone, at right angles to those planes. As a check, the sums were repeated with lines of half as many, and with a Fourier series that is smoother from one line to the next, each time with other random shifts. That changes the given tables of Seebeck coefficients and conductivities by 1% or less, with a coefficient's size taken as at least 86 μV/K and at most 500.", "The highest power factor is sought among the dopings of 10¹⁷ to 10²¹ per cm³ that give the coefficient the carriers' own sign, and leave the Fermi level within 0.5 eV of the gap. At 900 K it is still rising at one of those limits."]}, "run_times": {"this_property": ["r²SCAN+SOC single point with band energies, 18 runs (18 atoms, 36 k-points): from 35 s (bands at 32 k-points) to 5.5 min (bands at 92 k-points) on 16 vCPUs, summing to 58 min.", "Gaussian-process model of a hybrid's correction to the bands, 3 runs: 1 s each on 4 vCPUs (Intel Xeon), summing to 3 s.", "HSE06+SOC single point with band energies, 2 runs (18 atoms, 15 k-points, light settings): 6.0 min (bands at 12 k-points) and 18 min (bands at 18 k-points) on 16 vCPUs.", "BoltzTraP2, band interpolation and Boltzmann transport, 3 runs (18 atoms, 8 bands): from 25 s to 31 s (both of those: 1,317 irreducible k-points) on 4 vCPUs (AMD EPYC), summing to 83 s.", "BoltzTraP2, band interpolation and search for valleys (18 atoms, 8 bands, 226 irreducible k-points): 7 s on 4 vCPUs (AMD EPYC).", "Together these used 22 vCPU-hours."]}}